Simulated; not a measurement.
{"formula": "Ag2Ga2Te3S", "space_group": "C2", "property": "dielectric response", "method": {"name": "r²SCAN perturbation theory for the field, and r²SCAN+rVV10 finite displacements for the vibrations, at 0 K", "program": "dft"}, "notes": ["In our tests on crystals that have gaps under 1.5 eV and no Pb or Bi, the electronic permittivity was up to 40% off.", "The indices and the reflectance, at normal incidence, hold well below the gap and above the vibrations, and the polarisability is by Clausius and Mossotti's relation. A single permittivity is a mean over directions, and the single index and the reflectance follow from the mean electronic permittivity. The principal indices are listed lowest first, and the birefringence is their spread.", "Tensors have x along a and y in the plane of a and b, and a Born tensor is that of the atom at its site's listed position, with a row for each direction of the field. An element's sites are numbered in the structure's order.", "The listed frequencies are harmonic, at Γ and transverse, with each degenerate set given once. Stability away from Γ wasn't calculated.", "The static permittivity is for a cell that keeps its shape, so it leaves out any part from a piezoelectric strain.", "The values leave out spin–orbit coupling.", "The remaining notes are on the crystal's structure and ground state.", "r²SCAN+rVV10 puts Cu's and Ag's filled d levels too high, so such a compound's gap is typically 0.6 to 1.1 eV too narrow, and can close.", "With spin–orbit coupling a gap in r²SCAN+rVV10 is usually too narrow, so it needn't be nearer the real one than the gap without."], "caution": "Some of these results are doubtful; see the notes after them.", "values": {"static_permittivity": 11.6, "electronic_permittivity": 8.99, "ionic_permittivity": 2.62, "refractive_index": 3.0, "principal_refractive_indices": [2.981, 3.003, 3.012], "birefringence": 0.031, "reflectance_below_the_gap": 0.25, "electronic_polarisability_Å3_per_formula_unit": 38.3, "static_permittivity_tensor": [[11.5, 0, 0.2], [0, 11.6, 0], [0.2, 0, 11.8]], "electronic_permittivity_tensor": [[8.92, 0, 0.07], [0, 9.02, 0], [0.07, 0, 9.04]], "born_charges_e": [{"site": "Ag", "mean": 1.1, "tensor": [[0.95, 0.09, -0.09], [-0.01, 1.16, 0.06], [-0.06, -0.13, 1.18]]}, {"site": "Ga", "mean": 2.67, "tensor": [[2.73, 0.09, 0.11], [-0.08, 2.6, 0.31], [0.04, -0.32, 2.68]]}, {"site": "Te1", "mean": -1.67, "tensor": [[-1.01, 0, -0.03], [0, -1.59, 0], [-0.12, 0, -2.4]]}, {"site": "Te2", "mean": -1.67, "tensor": [[-1.48, 0.46, -0.3], [0.56, -1.86, 0.28], [-0.22, 0.24, -1.65]]}, {"site": "S", "mean": -2.55, "tensor": [[-3.4, 0, 0.59], [0, -2.22, 0], [0.6, 0, -2.02]]}], "infrared_active_frequencies_cm-1": [24, 33, 55, 55, 72, 74, 109, 115, 125, 132, 136, 138, 165, 175, 198, 205, 208, 214, 225, 298, 321], "permittivity_that_each_adds": [0.12, 0.03, 0.02, 0.04, 0.0, 0.05, 0.14, 0.07, 0.2, 0.0, 0.06, 0.09, 0.06, 0.0, 0.55, 0.0, 0.36, 0.16, 0.1, 0.17, 0.4], "other_optical_frequencies_cm-1": [], "highest_polar_longitudinal_frequency_cm-1": 343}, "structure": {"cell": {"a": 12.958, "b": 6.262, "c": 6.096, "beta": 116.7}, "sites": [["Ag", "4c", 0.1103, 0, 0.8224], ["Ga", "4c", 0.1204, 0.469, 0.3841], ["Te", "2a", 0, 0.7094, 0], ["Te", "4c", 0.2462, 0.2209, 0.2574], ["S", "2b", 0, 0.276, 0.5]], "relaxed_in": "r²SCAN+rVV10", "starting_structure": "a calculated one, made by putting other elements into a structure from the Materials Project or the Crystallography Open Database and relaxing it with the learned potential PET-OMat"}, "ground_state": {"method": "r²SCAN+rVV10", "program": "dft", "energy_above_hull_meV_per_atom": 20, "magnetic_order": "none"}, "notes_on_the_results": {"notes": ["The least direct gap is only 0.94 eV in r²SCAN, whose gaps are usually too narrow, so the electronic permittivity and the figures that follow from it may be too large. In our tests r²SCAN's ε∞ was 7% above measurement in GaAs, but 29% in Cu₂O, whose band edge has d states.", "Of the 2.62 that the ions add to the mean permittivity, 0.55 comes from the vibration at 198 cm⁻¹ (kinetic energy 58% Ga and 40% Te), 0.40 from that at 321 cm⁻¹ (83% S and 17% Ga) and 0.36 from that at 208 cm⁻¹ (67% Ga and 33% Te). The lowest vibration that adds 0.1 or more is at 24 cm⁻¹ (63% Ag and 29% Te), and adds 0.12. The polar vibrations' mean frequency, weighted by what each adds and taken over inverse squares, is 86 cm⁻¹.", "The lowest optical vibration's kinetic energy is 63% Ag and 29% Te, and the highest one's 83% S and 17% Ga."], "on_the_method": {"known_error": "In our tests against measurements, in r²SCAN, electronic permittivities over 5, in transition metals' compounds, were typically 16% too high (12 crystals), and static ones under 20 in those compounds were 13% off (10, mostly measured at room temperature)."}}, "run_times": {"this_property": ["r²SCAN+rVV10 finite-difference Γ-point phonons with their ground state (8 atoms, 120 k-points): 89 s on 16 vCPUs (AMD EPYC).", "r²SCAN DFPT permittivity and Born charges with their ground state (8 atoms, 120 k-points, 7×7×7 k-mesh for the density and further k-points of its own for the field's response): 2.2 min on 16 vCPUs (AMD EPYC).", "Together these used 59 vCPU-minutes."]}}